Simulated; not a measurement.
{"formula": "Sc2MgCo2", "space_group": "P4/m", "property": "orbital make-up of the electronic states", "method": {"name": "r²SCAN, with Löwdin's projections of the states", "program": "our DFT code", "known_error": "In our tests on 61 crystals, our DFT code and VASP agreed within 0.05 eV on a centre and 1 point on a share nine times in ten, but another choice of orbitals often changes a share by 10 to 60% of itself, and typically moves a centre by 0.1 eV, or by 0.3 for an early metal's d and 0.7 for a metal's p."}, "notes": ["Our DFT code projects the states on free atoms' orbitals, made orthogonal by Löwdin's method, and our own script averages over energy, so counts and shares are approximate.", "A shell's centre is the mean energy of the middle 80% of its filled states, over all its element's atoms, and its marks are the means around their 10% and 90% points. Its count includes its share of the bonds, so a formally empty shell has one too.", "Energies are from the Fermi level, and states are counted down to −12 eV, or −17 for Sc 3d. A shell may have gaps between its marks, so its centre is a mean and needn't be a level. Weight in a distant band can pull a mark far out, and the centre too.", "Densities of states are of both spins, and are converged to about 5%, except beside narrow peaks and in dips. Those at the Fermi level are averaged over about 0.1 eV, so beside a steep edge they take in its tail.", "The rest of the states lies in shells that aren't named, such as most elements' outer s, or in no orbital, as between the atoms. Most metals' empty p shells aren't projected on, so their neighbours' counts and shares take in part of that weight.", "The d shell of Sc is wide enough to take in part of the neighbours' states, so its weight in the filled states and at the Fermi level can be too high.", "The remaining notes are on the crystal's structure and ground state.", "r²SCAN puts the magnetic metals Cr, Fe and Co too low in energy beside many of their compounds, so one that has been made can seem unstable, most of all where that element is among its competing phases.", "r²SCAN can give a metal moments that are too large, or that the real one lacks, and can choose the wrong order."], "values": {"filled_shells": {"Sc 3d": {"electrons_per_atom": 2.0, "centre_eV": -1.68, "lower_mark_eV": -3.3, "upper_mark_eV": -0.4}, "Co 3d": {"electrons_per_atom": 7.9, "centre_eV": -1.87, "lower_mark_eV": -3.0, "upper_mark_eV": -0.8}}, "states_at_the_fermi_level_per_eV_per_atom": 0.37, "mean_states_per_eV_per_atom_in_ranges_from_the_fermi_level": {"−1.5 to 0 eV": 1.08, "−0.3 to 0 eV": 0.65, "0 to 0.3 eV": 0.33, "0 to 1.5 eV": 0.69}, "shares_at_the_fermi_level_percent": {"Sc 3d": 39, "Co 3d": 24, "the rest": 37}, "states_at_the_fermi_level_per_eV_per_atom_of_its_element": {"Sc 3d": 0.36, "Co 3d": 0.23}}, "structure": {"cell": {"a": 7.209, "c": 3.342}, "sites": [["Sc", "4j", 0.1437, 0.3364, 0], ["Mg", "1b", 0, 0, 0.5], ["Mg", "1d", 0.5, 0.5, 0.5], ["Co", "4k", 0.1554, 0.6223, 0.5]], "relaxed_in": "r²SCAN", "starting_structure": "a calculated one from the Alexandria database"}, "ground_state": {"method": "r²SCAN", "program": "our DFT code", "energy_above_hull_meV_per_atom": 125, "magnetic_order": "ferromagnetic"}, "notes_on_the_results": {"notes": ["Within 1.5 eV of the Fermi level the density of states, per eV and atom and averaged over about 0.1 eV, is highest (1.88) at the lower end of that range. Within 1.5 eV of the Fermi level it is lowest (0.31) at +0.10 eV.", "The remaining notes are on the crystal's structure and ground state.", "The crystal's relaxation began in space group P4/mbm with 10 atoms in the primitive cell, and didn't keep that symmetry."]}, "run_times": {"this_property": ["Our DFT code, r²SCAN single point with density of states (20 atoms, 176 k-points, 980-point k-mesh for the density of states, spin-polarised): 5.8 min on 16 vCPUs (Intel Xeon)."]}}